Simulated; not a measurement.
{"formula": "Y5Mn2Te2", "space_group": "Cmcm", "property": "a calculation that gave no result", "of": {"calculation": "a search for hops in a learned potential", "settings": {"ion": "Y", "by": "vacancy"}}, "method": {"name": "a search for hops in a learned potential, for the crystal as relaxed in r²SCAN+rVV10", "program": "UPET 0.3.1, and the DFT code"}, "notes": ["The remaining notes are on the crystal's structure and ground state.", "r²SCAN+rVV10 can give a metal moments that are too large, or that the real one lacks, and can choose the wrong order."], "caution": "The crystal's structure or ground state is in some doubt; see the notes after the results.", "structure": {"cell": {"a": 3.92, "b": 15.529, "c": 15.565}, "sites": [["Y", "4c", 0, 0.1066, 0.25], ["Y", "8f", 0, 0.247, 0.6178], ["Y", "8f", 0, 0.4661, 0.1115], ["Mn", "4c", 0, 0.3166, 0.25], ["Mn", "4c", 0, 0.9105, 0.25], ["Te", "8f", 0, 0.1154, 0.0376]], "relaxed_in": "r²SCAN+rVV10", "starting_structure": "a calculated one from the Open Quantum Materials Database"}, "ground_state": {"method": "r²SCAN+rVV10", "program": "dft", "energy_above_hull_meV_per_atom": 15, "magnetic_order": "antiferromagnetic"}, "notes_on_the_results": {"notes": ["No barrier is given for Y by vacancies, since the learned potential PET-OMat doesn't keep the perfect crystal's structure, but moves its atoms by up to 0.4 Å. So DFT had no sound path to calculate. Within one search, any second potential only recalculates the energies, with no atom moved, and its figures aren't given here.", "The remaining notes are on the crystal's structure and ground state.", "The crystal's relaxation moved far from the starting structure.", "In its magnetic order, a distortion shifts atoms by up to 0.01 Å, which is averaged out in the structure that is given."]}, "run_times": {"this_calculation": ["The learned potential PET-OMat, relaxations and nudged elastic bands for a vacancy's hops, unfinished (107 atoms): 8 s on 16 vCPUs (AMD EPYC)."]}}